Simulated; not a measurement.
{"formula": "ScPt2Ga", "space_group": "Cmcm", "property": "optical response and colour of a metal", "method": {"name": "r²SCAN", "program": "dft", "known_error": "In our tests on 21 metals, its reflectance near 633 nm missed the measured one by 4 percentage points in the median, but by 19 to 28 in copper, TiN and AuAl₂, and in an earlier test by 38 in VN."}, "notes": ["The spectrum is that of independent particles, without local fields or spin–orbit coupling. The free electrons' damping isn't calculated, but taken as 0.1 eV. The transitions between bands are smeared by 0.1 eV, and their lifetimes, which would smooth peaks and dips, are left out.", "A reflectance is a flat surface's at normal incidence, and the colour is that of its mirror reflection in daylight. They and ε are means over polarisations. The film is free-standing and has that mean ε, and the sunlight is AM1.5G. The sphere is far smaller than the wavelength, and a value for a range is a mean over photon energy.", "The lowest plasmon is taken as the first energy at which ε₁ rises through zero with an ε₂ under 2, or under 5 if that zero is sharp. The strongest peak of energy loss can lie far higher. Over 8 eV ε₁ often grazes zero, so the plasmon can be many eV wide, and another zero could have counted. Its energy hasn't been tested against measurement."], "values": {"unscreened_plasma_energy_of_free_electrons_eV": 4.24, "least_unscreened_plasma_energy_over_polarisations_eV": 3.31, "polarisation_of_plasmon_and_onset": "along c", "lowest_plasmon_eV": 13.5, "interband_onset_eV": null, "reflectance_percent": {"450 nm": 46, "550 nm": 51, "633 nm": 52, "650 nm": 53}, "permittivity_at_633_nm": {"ε1": 1.6, "ε2": 19}, "interband_ε2": {"0.5 eV": 31, "0.75 eV": 31, "1 eV": 18, "1.25 eV": 20, "1.5 eV": 25, "2 eV": 19, "3 eV": 11, "5 eV": 9.8}, "colour_CIELAB": {"L*": 76, "a*": 0, "b*": 5, "C*": 5}, "sunlight_absorbed_by_an_opaque_piece_percent": 46, "daylight_through_a_10_nm_film_percent": 26, "width_of_hyperbolic_range_eV": 0.0, "absorption_of_a_small_sphere_in_water_um2_per_um3": {"400 to 700 nm": 16, "700 to 1350 nm": 5.5}, "mean_interband_ε2_from_800_to_2500_nm": 24}, "structure": {"cell": {"a": 3.461, "b": 10.629, "c": 7.199}, "sites": [["Sc", "4c", 0, 0.0338, 0.25], ["Pt", "8f", 0, 0.3726, 0.0476], ["Ga", "4c", 0, 0.7564, 0.25]], "relaxed_in": "r²SCAN", "starting_structure": "a calculated one from the Alexandria database"}, "ground_state": {"method": "r²SCAN", "program": "dft", "energy_above_hull_meV_per_atom": 13, "magnetic_order": "none"}, "notes_on_the_results": {"notes": ["The free electrons' plasma energy is 4.24 eV (4.6 along a, 3.3 along b and 4.7 along c). The plasmon is given for light polarised along c, where the crystal conducts best. That polarisation's ε₁ first rises through zero at 1.28 eV, but with an ε₂ of 11 that is too damped to count as a plasmon. The lowest zero that is sharp, or has little loss, is the plasmon at 13.50 eV.", "Up to 8 eV, the mean ε₂ of the transitions between bands has a local peak of 26 at 1.6 eV. For light polarised along c, the ε₂ of the transitions between bands is already over 1 at 0.3 eV, the lowest energy that is looked at, so no onset is given. A clear window, in which it stays under 1 just above the plasmon, is looked for only where the plasmon lies under 5 eV.", "At 633 nm, by axis, ε is −3.1 + 18i along a, 0.45 + 21i along b and 7.4 + 19i along c. Depending on the polarisation, it reflects 55% along a, 54% along b and 48% along c, a contrast of 7 points.", "The absorption of a small sphere of it in water has no strong, clear peak between 0.5 and 5 eV, but rises to 52 μm² per μm³ by 5 eV. The sphere's plasmon needs ε₁ near −3.5 and a small ε₂.", "From 4.09 eV to 5.44 eV, ε₁ is negative for one polarisation and positive for another, and that is the widest of several such stretches. But to count as hyperbolic it has to be larger in size than ε₂ in both, and no such range is 0.05 eV wide. Within that stretch it comes nearest at 4.33 eV, where ε is 1.2 + 10i along a, −3.1 + 13i along b and 3.7 + 16i along c.", "The remaining notes are on the crystal's structure and ground state.", "Another structure of this formula, one from OQMD in space group P6_3/mmc, lies 6 meV per atom below the crystal."]}, "run_times": {"this_property": ["r²SCAN single point with independent-particle optics (8 atoms, 432 k-points, 216-point k-mesh for the optics, 132 bands, k·p interpolation between the k-points): 1.9 min on 4 vCPUs (AMD EPYC)."]}}